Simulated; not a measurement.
{"formula": "K2LiAlF6", "space_group": "R-3m", "property": "surface energy and band edges", "of": {"face": "(0 1 -1 2)", "termination": "K, with F at 0.24 Å beneath it as cut"}, "method": {"name": "r²SCAN on a slab, with HSE06 for the band edges that are marked so", "program": "dft", "known_error": "In our tests on ten faces, ionisation energies were on average 0.4 eV off in HSE06 and 0.8 in r²SCAN, and up to 1.1 and 1.7 too low (MgO), and seven faces' affinities 0.3 and 0.4 eV off on average, and up to 0.9 and 1.2; the surface energy is untested."}, "notes": ["The band edges are the crystal's own, and leave out the face's states in the gap.", "The cut breaks 29.5 K–F (2.73 to 3.01 Å) and 3.7 Li–F (1.94 Å) bonds per nm², for the two new faces together.", "The slab is bare and stoichiometric. A learned potential (PET-OMat) chose its cut and starting positions, from which r²SCAN relaxed it, with its middle held. A reconstruction may have been missed.", "The remaining notes are on the crystal's structure and ground state.", "The gap of a halide in r²SCAN is typically 25 to 35% too narrow, by our tests."], "caution": "Some of these results are doubtful; see the notes after them.", "values": {"surface_energy_J_per_m2": 0.4, "ionisation_energy_eV": 7.43, "electron_affinity_eV": -1.17, "ionisation_energy_hse06_eV": 8.54, "electron_affinity_hse06_eV": -1.38, "filled_surface_states_above_valence_top_eV": 0.17, "tensile_surface_stress_averaged_over_directions_N_per_m": 0.3, "outer_atoms_move_out_from_slab_middle_A": {"K": -0.27}}, "structure": {"cell": {"a": 5.588, "c": 27.417}, "sites": [["K", "6c", 0, 0, 0.1276], ["K", "6c", 0, 0, 0.2814], ["Li", "6c", 0, 0, 0.4033], ["Al", "3a", 0, 0, 0], ["Al", "3b", 0, 0, 0.5], ["F", "18h", 0.1493, 0.8507, 0.4606], ["F", "18h", 0.1542, 0.8458, 0.0379]], "relaxed_in": "r²SCAN", "starting_structure": "a measured one from the Crystallography Open Database", "slab": {"atoms": 100, "thickness_A": 22.8, "surface_cell": {"a": 5.59, "b": 9.69, "gamma": 90.0}}}, "ground_state": {"method": "r²SCAN", "program": "dft", "energy_above_hull_meV_per_atom": 5, "magnetic_order": "none"}, "notes_on_the_results": {"notes": ["The slab's lowest empty level lies 1.4 eV below the crystal's conduction band. It isn't counted as a state of the face, since it is bound by under 0.7 eV, if at all, and so probably spreads into the vacuum.", "The gap is wider than any in our tests, so the band edges may be off by more than in those.", "The remaining notes are on the crystal's structure and ground state.", "The crystal lies 5 meV per atom above another structure of this formula, a measured one (COD 6000427) in space group Fm-3m."]}, "run_times": {"this_property": ["The learned potential PET-OMat, first guess at the structure, which DFT may not use (20 atoms): 8 s on 4 vCPUs (AMD EPYC).", "The learned potential PET-OMat, screening and relaxations of candidate slabs, 4 runs: from 60 s (at most 128 atoms, 1 face) to 9.8 min (at most 128 atoms, 14 faces) on 16 vCPUs (AMD EPYC), summing to 17 min.", "r²SCAN relaxation in a fixed cell, 6 runs (cell with vacuum): from 24 s (60 atoms, 6 k-points, 5 steps) to 71 s (120 atoms, 6 k-points, 6 steps) on 16 vCPUs (AMD EPYC), summing to 4.1 min.", "r²SCAN single point, 11 runs: from 11 s (40 atoms, 36 k-points) to 67 s (120 atoms, 12 k-points, cell with vacuum) on 16 vCPUs (AMD EPYC), summing to 6.5 min.", "r²SCAN single point, 2 runs (20 atoms): 14 s (81 k-points) and 18 s (72 k-points) on 4 vCPUs (AMD EPYC).", "r²SCAN single point with band energies, 3 runs (cell with vacuum): from 71 s (100 atoms, 12 k-points, bands at 18 k-points) to 2.0 min (120 atoms, 12 k-points, bands at 18 k-points) on 16 vCPUs (AMD EPYC), summing to 4.8 min.", "r²SCAN single point with band energies, 2 runs (20 atoms, bands at 1 k-point): 6 s (25 k-points) and 7 s (32 k-points) on 4 vCPUs (AMD EPYC).", "HSE06 single point, 4 runs: from 8 s (20 atoms, 25 k-points) to 2.2 min (80 atoms, 6 k-points, cell with vacuum) on 16 vCPUs (AMD EPYC), summing to 4.9 min.", "Together these used 10 vCPU-hours.", "These runs were for 3 cuts of its faces together."]}}